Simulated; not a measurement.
{"material": "ScIr₂ on GaN(0001)", "family": "contacts to nitride semiconductors", "design": {"semiconductor": "GaN", "face": "(0001)", "contact": "ScIr2"}, "name": "ScIr₂ on GaN(0001)", "semiconductor": "GaN", "semiconductor_face": "(0001)", "contact": "ScIr2", "contact_structure": "relaxed from COD 2310175", "contact_space_group": "Fd-3m", "spin": "none, so any magnetic order is left out", "terminating_element": null, "segregated_element": null, "method": "Periodic cells of alternating semiconductor and contact, each with two interfaces and its own orientation of the contact, which takes the strain. The learned potential PET-MAD chose each cell's endings and arrangement. Our DFT code then relaxed all but the semiconductor's middle in r²SCAN (PAW, 480 eV). A barrier joins r²SCAN's Fermi level to the bulk's HSE06 band edges through the electrostatic potential in that middle, with spin–orbit coupling in the valence edge. It is the named face's, and the interface energy is the mean of that face's and the opposite one's. The interface energy is against the bulk semiconductor and the strained contact, whose strain energy is the learned potential's, at the chemical potentials given, which are in the middle of any range that is left free, and against the pure element for any added atoms. That with no reservoir has each cell at the potentials that favour it least, of those that the two crystals allow. A relaxation has settled once its forces are under 0.12 eV/Å and the next step promises under 0.03 eV, or once they are under 0.35 eV/Å and two steps have gained under 0.03 eV.", "check_against_measurements": {"summary": "This method failed its comparison with measurements on such contacts. Against published electron barriers of 13 contacts on GaN and AlN, it was 1.16 eV off (root mean square), though studies of n-type and p-type layers differ by more than that among themselves. Within one study, the difference between two contacts was 1.00 eV off, which is worse than the 0.42 eV of predicting none. AlGaN₂, BN, most compounds and interface energies are unchecked. That comparison came before the search was made to favour stoichiometric faces, and a rerun of most of its cases was still worse than predicting none. The calculated gaps of GaN and AlN are 3.15 and 5.61 eV, against a measured 3.43 (Liu et al., MRS Proceedings) and 6.02 (Physical Review B 82, 075208, 2010). So these values are this method's, and aren't known to be a real contact's.", "properties": {}}, "notes": ["on this polar face the barrier is rough, as the potential's slope in the semiconductor's middle is followed in a straight line to the face", "every interface is clean and at 0 K; the search lets the outer 3 to 4 Å of each crystal mix, which for a reactive metal can take up most or all of the contact, as that may be only 11 Å thick", "the search is short and can miss the lowest arrangement, and the barriers have no image lowering or band bending", "the k-mesh is shifted to leave out the zone's centre, so states at a band's very edge aren't sampled; a negative barrier means that the Fermi level lies in the band, and its size is rough", "VASP supplied the band edges' small steps from the k-mesh to the true extrema, and the spin–orbit shift", "in choosing the cells, any more or less N than a stoichiometric face has was priced at whichever end of the semiconductor's range of chemical potentials favours it least", "the search could add or remove outer atoms, so the element that meets the contact needn't be the one that usually ends this face"], "caution": "Some of these results are doubtful; see the notes after them.", "electron_barrier_eV": 0.81, "hole_barrier_eV": 2.34, "hse06_band_gap_eV": 3.15, "interface_energy_J_per_m2": 0.96, "interface_energy_with_no_reservoir_J_per_m2": 2.09, "values_are": "means over the cells", "cells_without_a_result": 0, "barrier_standard_error_eV": 0.42, "barrier_standard_error_is": "from these cells' scatter", "chemical_potentials_against_the_elements_eV": {"Ga": -0.65, "N": -0.65, "Sc": -1.24, "Ir": -0.62}, "cells": [{"contact_face": "(111)", "contact_strains_percent": [6.1, 6.1], "area_angstrom2": 26.4, "formula": "Ga27Ir13N27Sc10", "electron_barrier_eV": 0.39, "hole_barrier_eV": 2.76, "interface_energy_J_per_m2": 1.2, "rough_electron_barrier_at_the_opposite_face_eV": 1.34, "depth_of_the_deepest_atom_whose_bonding_differs_from_the_bulks_angstrom": 5.1, "k_mesh": [6, 6, 1], "largest_force_eV_per_angstrom": 0.069, "relaxation_settled": true, "thickest_mixed_layer_angstrom": 2.2, "contact_atoms": 23, "contact_atoms_over_3.6_angstrom_from_the_semiconductors": 15, "structure_from_the_learned_potential": {"lattice_angstrom": [[0.0, 5.523, 0.0], [-4.783, -2.761, 0.0], [-0.405, -1.207, 39.896]], "species": ["Ir", "Ir", "Ir", "Sc", "Sc", "Ir", "N", "N", "N", "Ga", "Ga", "Ga", "N", "N", "N", "Ga", "Ga", "Ga", "N", "N", "N", "Ga", "Ga", "Ga", "N", "N", "N", "Ga", "Ga", "Ga", "N", "N", "N", "Ga", "Ga", "Ga", "N", "N", "N", "Ga", "Ga", "Ga", "N", "N", "N", "Ga", "Ga", "Ga", "N", "Ga", "Ga", "N", "Ga", "N", "N", "Ga", "Sc", "N", "N", "Sc", "Ga", "Ga", "Sc", "Ir", "Sc", "Ir", "Ir", "Ir", "Sc", "Ir", "Sc", "Ir", "Ir", "Ir", "Sc", "Ir", "Sc"], "cartesian_positions_angstrom": [[-0.716, 3.844, -14.856], [-3.035, 2.333, -14.767], [-0.657, 1.182, -14.495], [-3.013, -0.452, -13.07], [-4.611, 2.268, -12.572], [-1.626, 2.809, -12.602], [-3.194, 0.009, -10.879], [-4.771, 2.758, -10.595], [-1.587, 2.755, -10.605], [-4.73, -0.92, -10.07], [-1.623, -0.882, -10.052], [-3.182, 1.791, -10.02], [-4.767, -0.906, -8.111], [-1.611, -0.915, -8.103], [-3.18, 1.823, -8.085], [-0.001, 0.006, -7.478], [-1.586, 2.763, -7.467], [-3.189, -0.004, -7.428], [-3.187, -0.001, -5.491], [0.0, 0.001, -5.521], [-1.592, 2.762, -5.514], [-0.002, 1.838, -4.867], [-1.588, -0.921, -4.868], [-3.188, 1.846, -4.87], [0.0, 1.841, -2.917], [-1.594, -0.92, -2.917], [-3.188, 1.841, -2.917], [-3.188, 0.0, -2.277], [0.0, 0.0, -2.277], [-1.594, 2.761, -2.277], [-3.188, 0.0, -0.32], [0.0, 0.0, -0.32], [-1.594, 2.761, -0.32], [0.0, 1.841, 0.32], [-1.594, -0.92, 0.32], [-3.188, 1.841, 0.32], [0.0, 1.841, 2.277], [-1.594, -0.92, 2.277], [-3.188, 1.841, 2.277], [-3.188, 0.0, 2.917], [0.0, 0.0, 2.917], [-1.594, 2.761, 2.917], [-3.195, -0.013, 4.892], [0.02, 0.025, 4.857], [-1.611, 2.74, 4.892], [-0.002, 1.859, 5.532], [-1.582, -0.917, 5.566], [-3.218, 1.81, 5.505], [-3.396, 1.863, 7.537], [-0.496, -0.111, 7.7], [-1.832, 2.968, 7.836], [-0.192, 1.873, 7.596], [-3.524, 0.174, 8.58], [-1.874, 4.558, 8.968], [-4.087, 0.584, 10.416], [-1.035, 4.19, 10.666], [-4.039, -1.354, 11.199], [-0.943, 0.369, 11.552], [-2.276, 3.279, 11.882], [-2.762, 1.311, 12.086], [-0.731, 2.895, 13.371], [-0.655, -0.07, 13.46], [-3.096, -1.47, 14.819], [-1.817, 1.42, 15.018], [-4.651, 1.318, 15.84], [-4.817, -1.452, 17.049], [-2.264, -0.17, 17.117], [-2.471, 2.621, 17.281], [-0.162, 4.066, 18.827], [-3.428, -1.177, 19.162], [-1.74, 1.298, 19.611], [-4.099, 2.646, 21.108], [-1.764, 3.859, 21.164], [-4.126, -0.092, 21.328], [-1.861, 1.331, 22.738], [-0.342, 4.415, 23.208], [-3.447, -1.411, 23.693]]}, "structure_relaxed_in_r2scan": {"lattice_angstrom": [[0.0, 5.523, 0.0], [-4.783, -2.761, 0.0], [-0.327, -1.138, 39.925]], "species": ["Ir", "Ir", "Ir", "Sc", "Sc", "Ir", "N", "N", "N", "Ga", "Ga", "Ga", "N", "N", "N", "Ga", "Ga", "Ga", "N", "N", "N", "Ga", "Ga", "Ga", "N", "N", "N", "Ga", "Ga", "Ga", "N", "N", "N", "Ga", "Ga", "Ga", "N", "N", "N", "Ga", "Ga", "Ga", "N", "N", "N", "Ga", "Ga", "Ga", "N", "Ga", "Ga", "N", "Ga", "N", "N", "Ga", "Sc", "N", "N", "Sc", "Ga", "Ga", "Sc", "Ir", "Sc", "Ir", "Ir", "Ir", "Sc", "Ir", "Sc", "Ir", "Ir", "Ir", "Sc", "Ir", "Sc"], "cartesian_positions_angstrom": [[-0.628, 3.739, -14.853], [-3.018, 2.392, -14.818], [-0.733, 1.099, -14.507], [-2.988, -0.458, -13.044], [-4.6, 2.289, -12.583], [-1.664, 2.842, -12.615], [-3.202, 0.006, -10.863], [-4.779, 2.749, -10.592], [-1.598, 2.756, -10.589], [-4.75, -0.919, -10.078], [-1.632, -0.9, -10.056], [-3.18, 1.793, -10.022], [-4.771, -0.91, -8.103], [-1.613, -0.911, -8.09], [-3.186, 1.822, -8.076], [-0.004, 0.004, -7.482], [-1.59, 2.763, -7.474], [-3.194, -0.006, -7.432], [-3.19, -0.001, -5.486], [-0.001, 0.001, -5.514], [-1.594, 2.762, -5.511], [-0.004, 1.838, -4.873], [-1.591, -0.922, -4.874], [-3.19, 1.845, -4.876], [0.0, 1.841, -2.917], [-1.594, -0.92, -2.917], [-3.188, 1.841, -2.917], [-3.188, 0.0, -2.277], [0.0, 0.0, -2.277], [-1.594, 2.761, -2.277], [-3.188, 0.0, -0.32], [0.0, 0.0, -0.32], [-1.594, 2.761, -0.32], [0.0, 1.841, 0.32], [-1.594, -0.92, 0.32], [-3.188, 1.841, 0.32], [0.0, 1.841, 2.277], [-1.594, -0.92, 2.277], [-3.188, 1.841, 2.277], [-3.188, 0.0, 2.917], [0.0, 0.0, 2.917], [-1.594, 2.761, 2.917], [-3.196, -0.018, 4.892], [0.033, 0.023, 4.842], [-1.608, 2.742, 4.901], [-0.004, 1.847, 5.539], [-1.571, -0.908, 5.56], [-3.219, 1.802, 5.512], [-3.413, 1.805, 7.549], [-0.503, -0.172, 7.687], [-1.845, 2.838, 7.922], [-0.208, 1.822, 7.593], [-3.536, 0.086, 8.606], [-1.864, 4.49, 8.921], [-4.118, 0.489, 10.4], [-1.06, 4.115, 10.663], [-4.085, -1.427, 11.274], [-0.999, 0.281, 11.564], [-2.288, 3.149, 11.816], [-2.828, 1.224, 12.104], [-0.808, 2.832, 13.358], [-0.672, -0.065, 13.496], [-3.123, -1.471, 14.834], [-1.925, 1.4, 15.041], [-4.679, 1.343, 15.821], [-4.88, -1.454, 17.082], [-2.31, -0.17, 17.153], [-2.474, 2.626, 17.289], [-0.179, 4.069, 18.852], [-3.474, -1.214, 19.172], [-1.771, 1.321, 19.622], [-4.115, 2.669, 21.146], [-1.792, 3.932, 21.179], [-4.181, -0.062, 21.301], [-1.828, 1.353, 22.733], [-0.36, 4.412, 23.237], [-3.44, -1.366, 23.684]]}}, {"contact_face": "(111)", "contact_strains_percent": [-6.4, -6.4], "area_angstrom2": 61.6, "formula": "Ga62Ir36N62Sc24", "electron_barrier_eV": 1.23, "hole_barrier_eV": 1.92, "interface_energy_J_per_m2": 0.71, "rough_electron_barrier_at_the_opposite_face_eV": 0.09, "k_mesh": [4, 4, 1], "largest_force_eV_per_angstrom": 0.107, "relaxation_settled": true, "thickest_mixed_layer_angstrom": 1.1, "contact_atoms": 60, "contact_atoms_over_3.6_angstrom_from_the_semiconductors": 43, "structure_from_the_learned_potential": {"lattice_angstrom": [[-1.594, 8.284, 0.0], [-6.377, -5.523, 0.0], [-2.932, -2.303, 39.23]], "species": ["Sc", "Sc", "Sc", "Ir", "Ir", "Ir", "Ir", "Ir", "Ir", "Ir", "Ir", "Sc", "Sc", "Ir", "Sc", "Sc", "Sc", "N", "N", "N", "N", "N", "N", "N", "Ga", "Ga", "Ga", "Ga", "Ga", "Ga", "Ga", "N", "N", "N", "N", "N", "N", "N", "Ga", "Ga", "Ga", "Ga", "Ga", "Ga", "Ga", "N", "N", "N", "N", "N", "N", "N", "Ga", "Ga", "Ga", "Ga", "Ga", "Ga", "Ga", "N", "N", "N", "N", "N", "N", "N", "Ga", "Ga", "Ga", "Ga", "Ga", "Ga", "Ga", "N", "N", "N", "N", "N", "N", "N", "Ga", "Ga", "Ga", "Ga", "Ga", "Ga", "Ga", "N", "N", "N", "N", "N", "N", "N", "Ga", "Ga", "Ga", "Ga", "Ga", "Ga", "Ga", "N", "N", "N", "N", "N", "N", "N", "Ga", "Ga", "Ga", "Ga", "Ga", "Ga", "Ga", "Ga", "Ga", "N", "N", "N", "N", "N", "N", "Ga", "N", "Ga", "Ga", "Ga", "Ga", "Sc", "Ga", "N", "N", "N", "N", "N", "Ga", "Sc", "N", "Ga", "Ga", "Ga", "Ga", "Sc", "Sc", "Ir", "Ir", "Ir", "Ir", "Sc", "Sc", "Sc", "Ir", "Ir", "Ir", "Ir", "Ir", "Ir", "Ir", "Ir", "Sc", "Sc", "Sc", "Ir", "Ir", "Ir", "Sc", "Sc", "Sc", "Ir", "Ir", "Ir", "Ir", "Ir", "Ir", "Ir", "Ir", "Ir", "Sc", "Sc", "Sc", "Ir", "Ir", "Ir"], "cartesian_positions_angstrom": [[-4.007, 2.554, -16.257], [-2.254, 7.362, -16.2], [-5.557, -1.908, -15.971], [-2.836, -1.656, -14.872], [-2.223, 0.849, -14.642], [-7.371, 0.024, -14.5], [-6.315, 2.26, -14.491], [-4.8, 4.279, -14.394], [-2.226, 3.329, -14.428], [-4.83, 0.104, -14.427], [-6.254, -3.779, -14.328], [-2.192, 7.691, -12.977], [-3.918, 2.018, -12.772], [-3.048, 5.258, -12.754], [-3.66, -1.372, -12.42], [-6.899, -1.687, -12.367], [-6.282, 3.872, -12.187], [-7.909, 2.794, -10.885], [-4.8, 2.765, -10.832], [-4.765, -2.716, -10.836], [-3.221, 0.016, -10.804], [-1.594, 2.805, -10.726], [-6.396, -0.131, -10.72], [-3.183, 5.562, -10.648], [-6.377, 1.719, -10.146], [-1.577, -0.863, -10.085], [-3.154, 1.852, -10.045], [-6.431, -3.673, -10.05], [-4.723, 4.605, -10.017], [-1.629, 4.621, -9.953], [-4.818, -0.886, -9.954], [-6.377, 1.828, -8.177], [-1.58, -0.895, -8.14], [-6.366, -3.682, -8.127], [-3.19, 1.844, -8.118], [-4.785, 4.597, -8.102], [-4.771, -0.926, -8.056], [-1.606, 4.607, -8.036], [-7.948, 2.756, -7.472], [-4.797, 2.746, -7.469], [-1.592, 2.757, -7.442], [-3.17, 0.008, -7.446], [-3.197, 5.546, -7.442], [-6.379, 0.014, -7.436], [-4.781, -2.771, -7.439], [-4.787, -2.761, -5.511], [-6.375, 0.005, -5.508], [-3.18, 0.002, -5.517], [-4.78, 2.762, -5.529], [0.006, -0.004, -5.531], [-1.594, 2.758, -5.514], [-3.193, 5.528, -5.514], [-6.378, -3.686, -4.859], [-1.594, 4.604, -4.862], [-4.778, -0.916, -4.86], [-6.372, 1.844, -4.859], [-1.589, -0.917, -4.858], [-3.189, 1.842, -4.859], [-4.784, 4.602, -4.861], [-6.377, -3.682, -2.917], [-1.594, 4.602, -2.917], [-4.783, -0.92, -2.917], [-6.377, 1.841, -2.917], [-1.594, -0.92, -2.917], [-3.188, 1.841, -2.917], [-4.783, 4.602, -2.917], [-4.783, -2.761, -2.277], [-6.377, 0.0, -2.277], [-3.188, 0.0, -2.277], [-4.783, 2.761, -2.277], [0.0, 0.0, -2.277], [-1.594, 2.761, -2.277], [-3.188, 5.522, -2.277], [-4.783, -2.761, -0.32], [-6.377, 0.0, -0.32], [-3.188, 0.0, -0.32], [-4.783, 2.761, -0.32], [0.0, 0.0, -0.32], [-1.594, 2.761, -0.32], [-3.188, 5.522, -0.32], [-6.377, -3.682, 0.32], [-1.594, 4.602, 0.32], [-4.783, -0.92, 0.32], [-6.377, 1.841, 0.32], [-1.594, -0.92, 0.32], [-3.188, 1.841, 0.32], [-4.783, 4.602, 0.32], [-6.377, -3.682, 2.277], [-1.594, 4.602, 2.277], [-4.783, -0.92, 2.277], [-6.377, 1.841, 2.277], [-1.594, -0.92, 2.277], [-3.188, 1.841, 2.277], [-4.783, 4.602, 2.277], [-4.783, -2.761, 2.917], [-6.377, 0.0, 2.917], [-3.188, 0.0, 2.917], [-4.783, 2.761, 2.917], [0.0, 0.0, 2.917], [-1.594, 2.761, 2.917], [-3.188, 5.522, 2.917], [-4.782, -2.744, 4.874], [-6.371, -0.014, 4.872], [-3.2, -0.004, 4.886], [-4.781, 2.758, 4.869], [-0.002, -0.006, 4.887], [-1.584, 2.772, 4.879], [-3.196, 5.52, 4.882], [-6.364, -3.67, 5.494], [-1.589, 4.616, 5.51], [-4.792, -0.917, 5.554], [-6.365, 1.818, 5.493], [-1.609, -0.921, 5.504], [-3.181, 1.838, 5.496], [-4.798, 4.601, 5.488], [-6.404, 0.008, 8.206], [-3.219, 5.508, 8.088], [-4.809, -0.912, 7.548], [-3.165, 1.828, 7.449], [-1.596, -0.918, 7.489], [-6.355, -3.65, 7.436], [-1.595, 4.63, 7.46], [-6.346, 1.801, 7.452], [0.042, 0.027, 7.987], [-4.816, 4.6, 7.449], [-3.185, 0.0, 8.156], [-1.582, 2.777, 8.047], [-4.793, -2.751, 8.178], [-4.765, 2.743, 8.05], [-2.143, 6.604, 10.597], [-4.366, 4.831, 10.307], [-3.362, 0.074, 10.075], [-1.386, 8.272, 9.87], [-1.548, 2.687, 9.944], [-4.654, -2.751, 10.195], [-4.634, 2.897, 10.003], [-3.145, 1.922, 10.718], [-6.361, -3.846, 10.918], [-6.616, 0.035, 10.359], [-4.875, -0.904, 10.92], [-2.496, -0.306, 11.8], [-6.15, 2.383, 10.979], [-1.471, 4.072, 11.174], [-5.242, 5.271, 13.104], [-6.687, 0.451, 13.096], [-2.151, 1.724, 13.163], [-4.287, -0.5, 13.461], [-7.045, 3.133, 13.23], [-2.634, 4.442, 13.251], [-2.967, 7.166, 14.1], [-6.43, -2.366, 14.121], [-4.571, 2.441, 14.088], [-4.02, -1.599, 15.97], [-7.425, 2.199, 15.926], [-2.199, 2.874, 15.773], [-3.978, 4.658, 15.666], [-5.418, 0.473, 15.746], [-2.78, 0.528, 15.496], [-1.461, 5.258, 15.499], [-6.49, 4.356, 15.585], [-6.372, -2.187, 17.288], [-3.201, 6.963, 17.294], [-4.684, 2.436, 17.333], [-5.283, 5.09, 17.993], [-6.933, 0.556, 17.93], [-2.193, 1.471, 17.929], [-2.601, 4.196, 18.559], [-4.202, -0.436, 18.557], [-7.373, 3.234, 18.584], [-4.827, 3.509, 19.99], [-6.502, -1.097, 19.872], [-1.73, -0.212, 19.869], [-4.207, 5.881, 20.489], [-5.76, 1.27, 20.239], [-1.014, 2.17, 20.177], [-4.948, -2.978, 20.43], [-1.743, 6.244, 20.467], [-3.316, 1.588, 20.598], [-2.626, 3.975, 21.829], [-4.232, -0.549, 21.892], [-7.402, 3.113, 21.802], [-6.427, -2.351, 22.447], [-3.11, 6.977, 22.624], [-4.844, 2.286, 22.537]]}, "structure_relaxed_in_r2scan": {"lattice_angstrom": [[-1.594, 8.284, 0.0], [-6.377, -5.523, 0.0], [-3.044, -2.321, 39.325]], "species": ["Sc", "Sc", "Sc", "Ir", "Ir", "Ir", "Ir", "Ir", "Ir", "Ir", "Ir", "Sc", "Sc", "Ir", "Sc", "Sc", "Sc", "N", "N", "N", "N", "N", "N", "N", "Ga", "Ga", "Ga", "Ga", "Ga", "Ga", "Ga", "N", "N", "N", "N", "N", "N", "N", "Ga", "Ga", "Ga", "Ga", "Ga", "Ga", "Ga", "N", "N", "N", "N", "N", "N", "N", "Ga", "Ga", "Ga", "Ga", "Ga", "Ga", "Ga", "N", "N", "N", "N", "N", "N", "N", "Ga", "Ga", "Ga", "Ga", "Ga", "Ga", "Ga", "N", "N", "N", "N", "N", "N", "N", "Ga", "Ga", "Ga", "Ga", "Ga", "Ga", "Ga", "N", "N", "N", "N", "N", "N", "N", "Ga", "Ga", "Ga", "Ga", "Ga", "Ga", "Ga", "N", "N", "N", "N", "N", "N", "N", "Ga", "Ga", "Ga", "Ga", "Ga", "Ga", "Ga", "Ga", "Ga", "N", "N", "N", "N", "N", "N", "Ga", "N", "Ga", "Ga", "Ga", "Ga", "Sc", "Ga", "N", "N", "N", "N", "N", "Ga", "Sc", "N", "Ga", "Ga", "Ga", "Ga", "Sc", "Sc", "Ir", "Ir", "Ir", "Ir", "Sc", "Sc", "Sc", "Ir", "Ir", "Ir", "Ir", "Ir", "Ir", "Ir", "Ir", "Sc", "Sc", "Sc", "Ir", "Ir", "Ir", "Sc", "Sc", "Sc", "Ir", "Ir", "Ir", "Ir", "Ir", "Ir", "Ir", "Ir", "Ir", "Sc", "Sc", "Sc", "Ir", "Ir", "Ir"], "cartesian_positions_angstrom": [[-4.011, 2.593, -16.349], [-2.303, 7.31, -16.226], [-5.636, -1.908, -15.756], [-2.893, -1.689, -14.943], [-2.255, 0.805, -14.697], [-7.39, 0.044, -14.487], [-6.316, 2.258, -14.513], [-4.75, 4.231, -14.434], [-2.184, 3.274, -14.401], [-4.828, 0.17, -14.447], [-6.306, -3.895, -14.355], [-2.176, 7.681, -12.98], [-3.916, 2.076, -12.816], [-3.1, 5.299, -12.718], [-3.614, -1.347, -12.464], [-6.918, -1.623, -12.382], [-6.26, 3.923, -12.258], [-7.918, 2.791, -10.875], [-4.808, 2.77, -10.822], [-4.77, -2.708, -10.836], [-3.22, 0.009, -10.777], [-1.594, 2.818, -10.703], [-6.41, -0.122, -10.69], [-3.182, 5.556, -10.608], [-6.383, 1.734, -10.162], [-1.58, -0.87, -10.082], [-3.161, 1.855, -10.064], [-6.428, -3.672, -10.075], [-4.737, 4.609, -10.029], [-1.635, 4.622, -9.936], [-4.818, -0.884, -9.972], [-6.376, 1.828, -8.165], [-1.586, -0.895, -8.122], [-6.371, -3.682, -8.128], [-3.193, 1.844, -8.12], [-4.793, 4.601, -8.098], [-4.773, -0.926, -8.058], [-1.606, 4.606, -8.016], [-7.95, 2.757, -7.478], [-4.798, 2.749, -7.478], [-1.596, 2.753, -7.448], [-3.175, 0.01, -7.452], [-3.202, 5.545, -7.443], [-6.377, 0.013, -7.442], [-4.789, -2.77, -7.445], [-4.787, -2.764, -5.506], [-6.374, 0.005, -5.501], [-3.185, 0.003, -5.51], [-4.784, 2.76, -5.526], [0.006, -0.001, -5.526], [-1.594, 2.754, -5.506], [-3.197, 5.53, -5.503], [-6.378, -3.687, -4.861], [-1.596, 4.603, -4.868], [-4.78, -0.92, -4.863], [-6.375, 1.844, -4.861], [-1.59, -0.914, -4.862], [-3.192, 1.842, -4.863], [-4.786, 4.599, -4.863], [-6.377, -3.682, -2.917], [-1.594, 4.602, -2.917], [-4.783, -0.92, -2.917], [-6.377, 1.841, -2.917], [-1.594, -0.92, -2.917], [-3.188, 1.841, -2.917], [-4.783, 4.602, -2.917], [-4.783, -2.761, -2.277], [-6.377, 0.0, -2.277], [-3.188, 0.0, -2.277], [-4.783, 2.761, -2.277], [0.0, 0.0, -2.277], [-1.594, 2.761, -2.277], [-3.188, 5.522, -2.277], [-4.783, -2.761, -0.32], [-6.377, 0.0, -0.32], [-3.188, 0.0, -0.32], [-4.783, 2.761, -0.32], [0.0, 0.0, -0.32], [-1.594, 2.761, -0.32], [-3.188, 5.522, -0.32], [-6.377, -3.682, 0.32], [-1.594, 4.602, 0.32], [-4.783, -0.92, 0.32], [-6.377, 1.841, 0.32], [-1.594, -0.92, 0.32], [-3.188, 1.841, 0.32], [-4.783, 4.602, 0.32], [-6.377, -3.682, 2.277], [-1.594, 4.602, 2.277], [-4.783, -0.92, 2.277], [-6.377, 1.841, 2.277], [-1.594, -0.92, 2.277], [-3.188, 1.841, 2.277], [-4.783, 4.602, 2.277], [-4.783, -2.761, 2.917], [-6.377, 0.0, 2.917], [-3.188, 0.0, 2.917], [-4.783, 2.761, 2.917], [0.0, 0.0, 2.917], [-1.594, 2.761, 2.917], [-3.188, 5.522, 2.917], [-4.77, -2.749, 4.864], [-6.36, -0.009, 4.864], [-3.191, -0.006, 4.872], [-4.762, 2.76, 4.86], [0.014, -0.0, 4.874], [-1.574, 2.768, 4.874], [-3.178, 5.517, 4.863], [-6.349, -3.672, 5.512], [-1.579, 4.617, 5.515], [-4.78, -0.922, 5.552], [-6.35, 1.827, 5.488], [-1.594, -0.928, 5.495], [-3.165, 1.835, 5.505], [-4.781, 4.603, 5.492], [-6.355, 0.034, 8.192], [-3.217, 5.498, 8.117], [-4.779, -0.922, 7.533], [-3.134, 1.832, 7.45], [-1.588, -0.938, 7.439], [-6.325, -3.667, 7.468], [-1.565, 4.644, 7.473], [-6.32, 1.82, 7.425], [0.038, -0.019, 7.998], [-4.795, 4.59, 7.43], [-3.147, -0.01, 8.134], [-1.548, 2.8, 8.071], [-4.744, -2.761, 8.195], [-4.738, 2.742, 8.051], [-2.001, 6.308, 10.584], [-4.295, 4.752, 10.399], [-3.279, 0.028, 10.049], [-1.458, 8.116, 9.877], [-1.493, 2.74, 9.962], [-4.588, -2.77, 10.236], [-4.602, 2.865, 9.99], [-3.096, 1.889, 10.684], [-6.323, -3.946, 10.816], [-6.404, 0.168, 10.239], [-4.867, -0.877, 10.873], [-2.425, -0.344, 11.733], [-6.128, 2.194, 10.885], [-1.4, 3.72, 11.584], [-5.437, 5.34, 12.94], [-6.686, 0.537, 13.167], [-2.061, 1.689, 13.079], [-4.304, -0.461, 13.404], [-7.031, 3.125, 13.176], [-2.913, 4.791, 13.048], [-2.977, 7.304, 14.112], [-6.466, -2.233, 14.146], [-4.469, 2.534, 13.986], [-4.057, -1.583, 16.001], [-7.375, 2.267, 15.993], [-2.186, 2.925, 15.664], [-4.012, 4.664, 15.714], [-5.48, 0.449, 15.74], [-2.918, 0.606, 15.447], [-1.566, 5.37, 15.436], [-6.494, 4.391, 15.438], [-6.372, -2.219, 17.313], [-3.241, 6.965, 17.248], [-4.675, 2.401, 17.335], [-5.308, 5.02, 18.019], [-6.932, 0.529, 17.948], [-2.103, 1.506, 17.754], [-2.632, 4.191, 18.586], [-4.274, -0.506, 18.607], [-7.413, 3.148, 18.666], [-4.81, 3.455, 20.062], [-6.621, -1.08, 19.982], [-1.94, -0.168, 19.76], [-4.367, 5.892, 20.586], [-5.789, 1.243, 20.333], [-1.233, 2.177, 20.12], [-5.118, -3.076, 20.344], [-1.879, 6.351, 20.366], [-3.371, 1.505, 21.087], [-2.727, 3.998, 21.874], [-4.412, -0.694, 21.936], [-7.587, 3.105, 21.858], [-6.589, -2.392, 22.456], [-3.225, 6.932, 22.683], [-5.172, 2.304, 22.72]]}}], "notes_on_the_results": {"notes": ["in 1 of its 2 cells the two crystals have mixed, so the interface isn't abrupt: the barrier there is that of the mixed layer found, and not of the contact's own crystal and face, and the interface energy includes the heat of that reaction, as far as this thin cell and short search let it go", "the search could add or remove atoms at the chemical potentials given, as if from a reservoir, and the interface energy includes what that gained; had the two crystals been their only source, with pure elements left over, the same cells would give 2.09 J/m², or less if those elements reacted in turn"]}, "run_times": ["structure search with the learned potential PET-MAD, 2 runs (77 to 184 atoms): 321 to 984 s each on 16 vCPUs (AMD EPYC, Intel Xeon).", "r²SCAN relaxation in our DFT code, 2 runs (77 to 184 atoms): 382 to 456 s each on 16 vCPUs (Intel Xeon).", "r²SCAN single point in our DFT code (77 atoms): 176 s on 16 vCPUs (AMD EPYC).", "r²SCAN single point in our DFT code (184 atoms): 248 s on 16 vCPUs (AMD EPYC)."]}